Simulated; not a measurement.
{"formula": "CaMgCo2F8", "space_group": "Cmmm", "property": "Bader charges", "method": {"name": "r²SCAN+U (U = 2.3 eV on Co), with Bader's analysis of the density", "program": "our DFT code", "known_error": "In our tests on over 100 crystals, our DFT code's and VASP's mean charges of an element differed by 0.01 e in the median, and by about 0.3 e at most, in perchlorates, where our DFT code's match a calculation with all the electrons."}, "notes": ["A Bader charge is not an oxidation state: in a salt it's usually smaller, and in an alloy it also counts how the atoms share the space.", "Our own script averages the atoms' charges, and gives any maximum of the density on a bond between two like atoms of a non-metal or metalloid to those atoms.", "The remaining notes are on the crystal's structure and ground state.", "In our tests on five chlorides and bromides, the gap in r²SCAN with a U was up to 1.5 eV too narrow. We have tested no fluoride, whose gap may be several eV too narrow.", "r²SCAN+U can choose the wrong magnetic order, or give one to a crystal that really has none."], "structure": {"cell": {"a": 6.7, "b": 6.831, "c": 6.514}, "sites": [["Ca", "2a", 0, 0, 0], ["Mg", "2d", 0, 0, 0.5], ["Co", "4l", 0, 0.5, 0.2604], ["F", "4i", 0, 0.3216, 0], ["F", "4j", 0, 0.2992, 0.5], ["F", "8o", 0.2, 0, 0.2747]], "relaxed_in": "r²SCAN+U (U = 2.3 eV on Co)", "starting_structure": "a calculated one from the Alexandria database"}, "values": {"mean_charges_e": {"Ca": 1.68, "Mg": 1.8, "Co": 1.56, "F": -0.82}, "mean_basin_volumes_Å3": {"Ca": 11.4, "Mg": 4.6, "Co": 9.5, "F": 14.2}}, "ground_state": {"method": "r²SCAN+U", "program": "our DFT code", "energy_above_hull_meV_per_atom": 39, "magnetic_order": "antiferromagnetic"}, "run_times": {"this_property": ["Our DFT code, r²SCAN+U single point with Bader charges (24 atoms, 128 k-points, spin-polarised): 31 s on 16 vCPUs (AMD EPYC)."]}}